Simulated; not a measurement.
{"formula": "In5P3S3", "space_group": "Pmm2", "property": "band gap under pressure", "method": {"name": "r²SCAN+rVV10, from cells of slightly less and more volume with the shape and atoms relaxed, at 0 K", "program": "dft", "known_error": "In our tests of r²SCAN on nine mostly stiff crystals without moments, the gap's dE/d ln V was on average 1.0 eV from the measured one and its dE/dP 7 meV per GPa, though a soft crystal's error per GPa can be many times that."}, "notes": ["The remaining notes are on the crystal's structure and ground state.", "The gap in r²SCAN+rVV10 is typically 20 to 30% too narrow, by our tests."], "structure": {"cell": {"a": 4.084, "b": 12.206, "c": 5.789}, "sites": [["In", "1a", 0, 0, 0], ["In", "2g", 0, 0.3456, 0.0117], ["In", "2h", 0.5, 0.1722, 0.5046], ["P", "1c", 0.5, 0, 0.2577], ["P", "2g", 0, 0.174, 0.761], ["S", "1b", 0, 0.5, 0.7552], ["S", "2h", 0.5, 0.3451, 0.2736]], "relaxed_in": "r²SCAN+rVV10", "starting_structure": "a calculated one, made by putting other elements into a structure from the Materials Project or the Crystallography Open Database and relaxing it with the learned potential PET-OMat"}, "values": {"gap_slope_with_pressure_meV_per_GPa": 39.5, "gap_slope_with_log_volume_eV": -1.67, "least_direct_gap_slope_with_log_volume_eV": -1.67, "hydrostatic_bulk_modulus_GPa": 42.3}, "ground_state": {"method": "r²SCAN+rVV10", "program": "dft", "energy_above_hull_meV_per_atom": 42, "band_gap_eV": 1.14, "magnetic_order": "none"}, "notes_on_the_results": {"notes": ["With 2% less and more volume (steps of 0.02 in ln V), and the shape and atoms relaxed, the pressure changes by +0.88 and −0.81 GPa, which is a bulk modulus of 42.3 GPa. Each 1% of volume changes a by 0.25%, b by 0.29% and c by 0.46%.", "The r²SCAN+rVV10 gap changes by +30 meV when squeezed and by −37 meV when stretched, so dE/d ln V is −1.67 eV and dE/dP is 39.5 meV per GPa.", "The gap stays direct, so the least direct gap has nearly the same slope."]}, "run_times": {"this_property": ["r²SCAN+rVV10 relaxation in a fixed cell, 8 runs (11 atoms, 140 k-points): from 10 s (2 steps) to 23 s (5 steps) on 16 vCPUs (AMD EPYC), summing to 2.3 min.", "r²SCAN+rVV10 single point with band energies, 3 runs (11 atoms, 32 k-points, bands at 22 k-points): 13 to 14 s each on 4 vCPUs (AMD EPYC), summing to 40 s.", "Together these used 39 vCPU-minutes."]}}